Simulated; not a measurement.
{"formula": "Mn2SnTe4", "space_group": "Pnma", "property": "relaxed structure and formation energy", "method": {"name": "r²SCAN+rVV10", "program": "dft"}, "notes": ["A learned potential took the relaxation's first steps, and DFT finished it. No distortion of lower symmetry was looked for, except any that an order of spins or orbitals brings, so the crystal may be unstable against one.", "The values with spin–orbit coupling rest on a further run, with no atom moved and the spins started along c. All the others leave it out.", "The hull is built from a list of measured and predicted phases of these elements, in the same method. Most of those were relaxed by a learned potential and then loosely by DFT, which in a few left the potential's cell as it was.", "In our tests the cohesive energies of 22 transition metals missed by 0.4 eV per atom on average, and a compound carries its elements' errors in proportion.", "The states at the Fermi level are averaged over about 0.1 eV.", "A label such as Mn1 counts that element's sites, in the structure's order.", "The formation energy is relative to antiferromagnetic δ-Mn (lower in r²SCAN+rVV10 than its usual form), grey Sn and trigonal Te.", "r²SCAN+rVV10 can give a metal moments that are too large, or that the real one lacks, and can choose the wrong order."], "caution": "Some of these results are doubtful; see the notes after them.", "structure": {"cell": {"a": 14.5, "b": 8.381, "c": 6.986}, "sites": [["Mn", "4a", 0, 0, 0], ["Mn", "4c", 0.2347, 0.25, 0.5046], ["Sn", "4c", 0.4141, 0.25, 0.9158], ["Te", "4c", 0.0846, 0.25, 0.7621], ["Te", "4c", 0.4089, 0.25, 0.309], ["Te", "8d", 0.1706, 0.0051, 0.2353]], "relaxed_in": "r²SCAN+rVV10", "before_relaxation": {"source": "a calculated one from the Alexandria database", "space_group": "Pnma", "cell": {"a": 13.295, "b": 8.245, "c": 7.371}, "sites": [["Mn", "4a", 0, 0, 0], ["Mn", "4c", 0.2273, 0.25, 0.4761], ["Sn", "4c", 0.3627, 0.25, 0.9205], ["Te", "4c", 0.0703, 0.25, 0.7301], ["Te", "4c", 0.4175, 0.25, 0.3279], ["Te", "8d", 0.1824, 0.0263, 0.1738]]}}, "values": {"formation_energy_eV_per_atom": -0.363, "energy_above_hull_meV_per_atom": 55, "cohesive_energy_eV_per_atom": 3.28, "band_gap_eV": 0.0, "states_at_fermi_level_per_eV_per_atom": 0.06, "unenhanced_sommerfeld_coefficient_mJ_per_K2_per_mol_of_atoms": 0.14, "density_g_per_cm3": 5.78, "volume_Å3_per_atom": 30.32, "magnetic_order": "ferrimagnetic", "kind_of_order_is_decided_in_this_method": true, "net_moment_μB_per_formula_unit": 0.01, "formation_energy_with_spin_orbit_eV_per_atom": -0.357, "band_gap_with_spin_orbit_eV": 0.0, "states_at_fermi_level_with_spin_orbit_per_eV_per_atom": 0.05, "dimensions_of_bonding": 3, "is_polar": false, "nearest_neighbours_Å": {"Sn–Te": 2.75, "Mn–Te": 2.81}, "neighbours": {"Mn1": "6 Te (2 at 2.81, 2 at 2.94 and 2 at 2.97 Å) [MnTe₆ octahedron, angles 83 to 97°]", "Mn2": "6 Te at 2.82 to 3.01 Å [MnTe₆ octahedron, angles 82 to 99°]", "Sn": "4 Te (1 at 2.75 and 3 at 2.77 Å) [SnTe₄ tetrahedron, angles 101 to 118°]", "Te1": "1 Sn at 2.77 Å and 3 Mn (1 at 2.82 and 2 at 2.94 Å)", "Te2": "1 Sn at 2.75 Å and 3 Mn (2 at 2.81 and 1 at 2.87 Å)", "Te3": "1 Sn at 2.77 Å and 3 Mn (1 at 2.94, 1 at 2.97 and 1 at 3.01 Å)"}, "shortest_distances_of_other_pairs_Å": {"Mn–Sn": 3.79}, "lowest_mixture_of_other_formulas": [{"formula": "MnTe2", "space_group": "P-3m1", "share_of_atoms": 0.429, "formation_energy_eV_per_atom": -0.41, "structure_is_by_analogy": true}, {"formula": "MnTe", "space_group": "P4/nmm", "share_of_atoms": 0.286, "formation_energy_eV_per_atom": -0.568, "structure_is_from": "our own calculations"}, {"formula": "SnTe", "space_group": "Fm-3m", "share_of_atoms": 0.286, "formation_energy_eV_per_atom": -0.283, "structure_is_from": "the Materials Project"}], "energy_above_that_mixture_meV_per_atom": 55}, "notes_on_the_results": {"notes": ["The crystal's relaxation moved far from the starting structure.", "Through its 6 Te, Mn1 shares edges with 4 Mn and 2 Sn, and corners with 4 Mn (Mn–Te–Mn 129 to 133°) and 2 Sn. Through its 6 Te, Mn2 shares edges with 2 Mn and 1 Sn, and corners with 8 Mn (Mn–Te–Mn 129 to 134°) and 4 Sn. Through its 4 Te, Sn shares edges with 3 Mn, and corners with 6 Mn.", "The MnTe₂ in the mixture lies 5 meV per atom below a measured form, which is in space group Pa-3 (COD 1011352).", "The MnTe in the mixture lies 12 meV per atom below its usual form, which is in space group P6_3/mmc (COD 1537607).", "Another structure of this formula, one from the Materials Project in space group Pnma too but with its atoms arranged differently, lies 31 meV per atom above the crystal.", "Its opposed Mn moments are equal, as in an antiferromagnet, and it counts as ferrimagnetic only because no symmetry relates their sites.", "A non-collinear magnetic order, of which none was calculated, is likely to be lower.", "It has no gap, as the valence and conduction bands overlap, by at least 0.22 eV.", "With spin–orbit coupling it has no gap, as the valence and conduction bands, of both spins together, overlap by at least 0.11 eV. Without it there is none, as they overlap by at least 0.22 eV. The two overlaps come from different k-points, so a change in them needn't all be the coupling's."], "on_the_method": {"known_error": "On compounds with a large volume per atom in our tests, it missed measured formation enthalpies by 0.06 eV per atom and volumes by 1.7% on average. Its competing phases and elements may have used any of our builds. Put on one zero, their energies agreed within 0.13 meV per atom in nine of ten, but about one magnetic run in fifty ended in another state."}}, "run_times": {"relaxation_and_ground_state": ["The learned potential PET-OMat, first guess at the structure, which DFT may not use (28 atoms): 7 s on 4 vCPUs (Intel Xeon).", "r²SCAN+rVV10 single point, 38 runs (spin-polarised): from 20 s (28 atoms, 48 k-points, light settings) to 3.3 min (56 atoms, 30 k-points) on 16 vCPUs (Intel Xeon), summing to 41 min.", "r²SCAN+rVV10 relaxation, 9 runs (spin-polarised): from 1.9 min (28 atoms, 75 k-points, 6 steps) to 15 min (56 atoms, 60 k-points, 4 steps) on 16 vCPUs (Intel Xeon), summing to 78 min.", "r²SCAN+rVV10 single point with band energies, 2 runs (28 atoms, 108 k-points, spin-polarised): 74 s (bands at 11 k-points) and 2.0 min (bands at 86 k-points) on 16 vCPUs (Intel Xeon).", "r²SCAN+rVV10 single point with density of states (28 atoms, 30 k-points, 240-point k-mesh for the density of states, spin-polarised): 66 s on 16 vCPUs (Intel Xeon).", "r²SCAN+rVV10+SOC single point with density of states (28 atoms, 30 k-points, 240-point k-mesh for the density of states): 6.8 min on 16 vCPUs (Intel Xeon).", "r²SCAN+rVV10+SOC single point with band energies (28 atoms, 30 k-points, bands at 18 k-points): 4.8 min on 16 vCPUs (Intel Xeon).", "Together these used 36 vCPU-hours."]}}